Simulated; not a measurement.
{"material": "SrSi on c-BN(110)", "family": "contacts to nitride semiconductors", "design": {"semiconductor": "c-BN", "face": "(110)", "contact": "SrSi"}, "name": "SrSi on c-BN(110)", "semiconductor": "c-BN", "semiconductor_face": "(110)", "contact": "SrSi", "contact_structure": "relaxed from COD 1538529", "contact_space_group": "Cmcm", "spin": "none, so any magnetic order is left out", "terminating_element": null, "segregated_element": null, "method": "Periodic cells of alternating semiconductor and contact, each with two interfaces and its own orientation of the contact, which takes the strain. The learned potential PET-MAD chose each cell's endings and arrangement. Our DFT code then relaxed all but the semiconductor's middle in r²SCAN (PAW, 480 eV). That build's own runs of the bulk crystals set its energies and levels against tables of the crystals' lattices, energies of formation and HSE06 band edges. Those tables and the comparison with measurements were made beforehand, with older builds of our DFT code. The potential searched cell 2 twice, on slabs with 6 and with 12 Å of the contact, and the first structure was kept unless the second was over 0.02 J/m² lower by that potential. A barrier joins r²SCAN's Fermi level to the bulk's HSE06 band edges through the electrostatic potential in that middle, with spin–orbit coupling in the valence edge. It and the interface energy are means of the cell's two interfaces. The interface energy is against the bulk semiconductor and the strained contact, whose strain energy is the learned potential's, at the chemical potentials given, which are in the middle of any range that is left free, and against the pure element for any added atoms. That with no reservoir has each cell at the potentials that favour it least, of those that the two crystals allow. A relaxation has settled once its forces are under 0.12 eV/Å and the next step promises under 0.03 eV, or once they are under 0.35 eV/Å and two steps have gained under 0.03 eV.", "check_against_measurements": {"summary": "This method failed its comparison with measurements on such contacts. Against published electron barriers of 13 contacts on GaN and AlN, it was 1.16 eV off (root mean square), though studies of n-type and p-type layers differ by more than that among themselves. Within one study, the difference between two contacts was 1.00 eV off, which is worse than the 0.42 eV of predicting none. AlGaN₂, BN, most compounds and interface energies are unchecked. That comparison came before the search was made to favour stoichiometric faces, and a rerun of most of its cases was still worse than predicting none. The calculated gaps of GaN and AlN are 3.15 and 5.61 eV, against a measured 3.43 (Liu et al., MRS Proceedings) and 6.02 (Physical Review B 82, 075208, 2010). So these values are this method's, and aren't known to be a real contact's.", "properties": {}}, "notes": ["every interface is clean and at 0 K; the search lets the outer 3 to 4 Å of each crystal mix, which for a reactive metal can take up most or all of the contact, as that may be only 11 Å thick", "the search is short and can miss the lowest arrangement, and the barriers have no image lowering or band bending", "the k-mesh is shifted to leave out the zone's centre, so states at a band's very edge aren't sampled; a negative barrier means that the Fermi level lies in the band, and its size is rough", "VASP supplied the band edges' small steps from the k-mesh to the true extrema, and the spin–orbit shift", "in choosing the cells, any more or less N than a stoichiometric face has was priced at whichever end of the semiconductor's range of chemical potentials favours it least"], "electron_barrier_eV": 1.49, "hole_barrier_eV": 4.29, "hse06_band_gap_eV": 5.78, "interface_energy_J_per_m2": 3.04, "interface_energy_with_no_reservoir_J_per_m2": 3.28, "values_are": "means over the cells", "cells_without_a_result": 0, "barrier_standard_error_eV": 0.19, "barrier_standard_error_is": "from the 0.27 eV by which such a contact's cells usually scatter", "chemical_potentials_against_the_elements_eV": {"B": -1.32, "N": -1.32, "Sr": -0.55, "Si": -0.55}, "cells": [{"contact_face": "(021)", "contact_strains_percent": [5.9, 3.8], "area_angstrom2": 36.9, "formula": "B64N64Si8Sr10", "electron_barrier_eV": 1.42, "hole_barrier_eV": 4.36, "interface_energy_J_per_m2": 2.83, "k_mesh": [6, 4, 1], "largest_force_eV_per_angstrom": 0.214, "relaxation_settled": true, "thickest_mixed_layer_angstrom": 0.0, "contact_atoms": 18, "contact_atoms_over_3.6_angstrom_from_the_semiconductors": 14, "structure_from_the_learned_potential": {"lattice_angstrom": [[-5.11, 0.0, 0.0], [-2.555, -7.227, 0.0], [1.254, -2.694, 36.865]], "species": ["Sr", "Si", "Si", "Sr", "Sr", "N", "N", "N", "N", "B", "B", "B", "B", "N", "N", "N", "N", "B", "B", "B", "B", "N", "N", "N", "N", "B", "B", "B", "B", "N", "N", "N", "B", "N", "B", "B", "B", "N", "N", "N", "N", "B", "B", "B", "B", "N", "N", "N", "N", "B", "B", "B", "B", "N", "N", "N", "N", "B", "B", "B", "B", "N", "N", "N", "N", "B", "B", "B", "B", "N", "N", "N", "N", "B", "B", "B", "B", "N", "N", "N", "N", "B", "B", "B", "B", "N", "N", "N", "N", "B", "B", "B", "B", "B", "B", "B", "B", "N", "N", "N", "N", "B", "B", "B", "N", "B", "N", "N", "N", "B", "B", "B", "B", "N", "N", "N", "N", "B", "B", "B", "B", "N", "N", "N", "N", "B", "B", "B", "B", "N", "N", "N", "N", "Sr", "Sr", "Si", "Si", "Sr", "Sr", "Si", "Si", "Sr", "Sr", "Si", "Si", "Sr"], "cartesian_positions_angstrom": [[-3.817, -6.702, -15.09], [-6.368, -4.725, -13.976], [-1.26, -2.315, -13.332], [-3.822, -0.328, -11.986], [-3.817, -4.068, -11.949], [-2.562, -1.006, -9.629], [-2.564, -4.652, -9.634], [-5.094, -4.65, -9.637], [-5.093, -1.01, -9.632], [-1.273, -1.666, -9.383], [-6.383, -5.289, -9.345], [-3.827, -1.676, -9.324], [-3.83, -5.308, -9.311], [-1.275, -2.764, -8.371], [-3.831, -2.77, -8.335], [-6.386, -6.39, -8.339], [-3.83, -6.401, -8.332], [-2.552, -3.643, -8.304], [-5.109, -3.642, -8.306], [-2.557, -0.039, -8.295], [-5.106, -0.041, -8.3], [-5.11, -4.54, -7.036], [-2.556, -0.935, -7.033], [-5.111, -0.932, -7.034], [-2.556, -4.54, -7.032], [-1.277, -1.822, -6.987], [-6.387, -5.431, -6.986], [-3.833, -5.434, -6.982], [-3.833, -1.816, -6.977], [-1.277, -2.735, -5.754], [-6.387, -6.342, -5.75], [-3.834, -6.339, -5.75], [-7.666, -7.237, -5.735], [-3.836, -2.728, -5.753], [-5.107, -7.24, -5.736], [-5.11, -3.629, -5.732], [-2.558, -3.624, -5.73], [-5.113, -0.91, -4.478], [-2.555, -4.525, -4.476], [-2.556, -0.913, -4.478], [-5.109, -4.525, -4.475], [-3.832, -5.424, -4.457], [-6.386, -5.422, -4.455], [-1.277, -1.816, -4.459], [-3.835, -1.814, -4.456], [-6.387, -6.323, -3.194], [-3.832, -6.323, -3.194], [-3.832, -2.71, -3.194], [-1.278, -2.71, -3.194], [-5.11, -3.613, -3.194], [-2.555, -3.613, -3.194], [-2.555, 0.0, -3.194], [0.0, 0.0, -3.194], [-5.11, -4.517, -1.916], [-2.555, -4.517, -1.916], [-2.555, -0.903, -1.916], [-5.11, -0.903, -1.916], [-3.832, -1.807, -1.916], [-1.278, -1.807, -1.916], [-3.832, -5.42, -1.916], [-6.387, -5.42, -1.916], [-3.832, -2.71, -0.639], [-1.278, -2.71, -0.639], [-3.832, -6.323, -0.639], [-6.387, -6.323, -0.639], [-2.555, 0.0, -0.639], [0.0, 0.0, -0.639], [-2.555, -3.613, -0.639], [-5.11, -3.613, -0.639], [-2.555, -0.903, 0.639], [-5.11, -0.903, 0.639], [-2.555, -4.517, 0.639], [-5.11, -4.517, 0.639], [-3.832, -5.42, 0.639], [-6.387, -5.42, 0.639], [-1.278, -1.807, 0.639], [-3.832, -1.807, 0.639], [-3.832, -6.323, 1.916], [-6.387, -6.323, 1.916], [-1.278, -2.71, 1.916], [-3.832, -2.71, 1.916], [-2.555, -3.613, 1.916], [-5.11, -3.613, 1.916], [0.0, 0.0, 1.916], [-2.555, 0.0, 1.916], [-2.555, -4.517, 3.194], [-5.11, -4.517, 3.194], [-5.11, -0.903, 3.194], [-2.555, -0.903, 3.194], [-1.278, -1.807, 3.194], [-3.832, -1.807, 3.194], [-6.387, -5.42, 3.194], [-3.832, -5.42, 3.194], [-5.11, -7.23, 4.457], [-2.555, -3.617, 4.457], [-2.555, -7.231, 4.459], [-5.109, -3.618, 4.458], [-6.39, -6.331, 4.476], [-1.278, -2.718, 4.476], [-3.832, -6.331, 4.474], [-3.834, -2.715, 4.479], [-6.389, -5.432, 5.731], [-3.834, -5.429, 5.73], [-1.277, -1.818, 5.733], [-2.558, -0.924, 5.75], [-3.836, -1.817, 5.736], [-5.114, -4.533, 5.751], [-2.555, -4.533, 5.748], [-5.112, -0.919, 5.757], [-5.115, -7.238, 6.973], [-2.559, -3.624, 6.977], [-5.112, -3.624, 6.986], [-2.56, -7.232, 6.987], [-6.389, -6.347, 7.03], [-3.842, -6.349, 7.027], [-1.281, -2.735, 7.035], [-3.836, -2.732, 7.037], [-3.84, -5.45, 8.29], [-6.387, -5.454, 8.296], [-1.277, -1.834, 8.3], [-3.838, -1.836, 8.307], [-2.557, -4.586, 8.326], [-5.116, -4.572, 8.338], [-2.557, -0.972, 8.338], [-5.113, -0.965, 8.363], [-5.11, -7.092, 9.307], [-2.558, -3.497, 9.314], [-5.115, -3.478, 9.349], [-2.557, -7.086, 9.365], [-3.844, -6.425, 9.612], [-6.379, -6.431, 9.617], [-1.294, -2.834, 9.641], [-3.824, -2.842, 9.645], [-5.109, -5.788, 11.931], [-2.562, -2.316, 12.039], [-5.113, -0.442, 13.336], [-2.551, -5.238, 13.998], [-5.11, -3.251, 15.12], [-5.113, -7.115, 15.316], [-2.56, -5.116, 16.473], [-2.557, -2.735, 17.212], [-5.113, -0.807, 18.305], [-5.116, -4.621, 18.574], [-2.56, -2.698, 19.669], [-2.562, -0.322, 20.415], [-2.561, -5.532, 21.545]]}, "structure_relaxed_in_r2scan": {"lattice_angstrom": [[-5.11, 0.0, 0.0], [-2.555, -7.227, 0.0], [1.277, -2.726, 36.712]], "species": ["Sr", "Si", "Si", "Sr", "Sr", "N", "N", "N", "N", "B", "B", "B", "B", "N", "N", "N", "N", "B", "B", "B", "B", "N", "N", "N", "N", "B", "B", "B", "B", "N", "N", "N", "B", "N", "B", "B", "B", "N", "N", "N", "N", "B", "B", "B", "B", "N", "N", "N", "N", "B", "B", "B", "B", "N", "N", "N", "N", "B", "B", "B", "B", "N", "N", "N", "N", "B", "B", "B", "B", "N", "N", "N", "N", "B", "B", "B", "B", "N", "N", "N", "N", "B", "B", "B", "B", "N", "N", "N", "N", "B", "B", "B", "B", "B", "B", "B", "B", "N", "N", "N", "N", "B", "B", "B", "N", "B", "N", "N", "N", "B", "B", "B", "B", "N", "N", "N", "N", "B", "B", "B", "B", "N", "N", "N", "N", "B", "B", "B", "B", "N", "N", "N", "N", "Sr", "Sr", "Si", "Si", "Sr", "Sr", "Si", "Si", "Sr", "Sr", "Si", "Si", "Sr"], "cartesian_positions_angstrom": [[-3.83, -6.538, -14.991], [-6.38, -4.56, -13.889], [-1.27, -2.142, -13.208], [-3.819, -0.212, -11.949], [-3.832, -3.855, -11.871], [-2.564, -0.924, -9.586], [-2.562, -4.583, -9.594], [-5.098, -4.586, -9.59], [-5.106, -0.923, -9.586], [-1.279, -1.601, -9.409], [-6.386, -5.234, -9.357], [-3.835, -1.63, -9.364], [-3.828, -5.261, -9.322], [-1.28, -2.708, -8.344], [-3.835, -2.72, -8.316], [-6.384, -6.328, -8.304], [-3.831, -6.337, -8.296], [-2.556, -3.604, -8.348], [-5.113, -3.604, -8.348], [-2.555, 0.006, -8.327], [-5.105, 0.008, -8.328], [-5.112, -4.512, -7.024], [-2.554, -0.902, -7.02], [-5.108, -0.904, -7.022], [-2.555, -4.507, -7.022], [-1.276, -1.797, -7.018], [-6.39, -5.411, -7.004], [-3.832, -5.412, -7.002], [-3.83, -1.8, -7.01], [-1.278, -2.715, -5.754], [-6.387, -6.326, -5.741], [-3.833, -6.324, -5.742], [-7.665, -7.229, -5.746], [-3.833, -2.712, -5.75], [-5.11, -7.23, -5.743], [-5.11, -3.615, -5.749], [-2.556, -3.615, -5.744], [-5.11, -0.905, -4.469], [-2.556, -4.52, -4.466], [-2.553, -0.908, -4.467], [-5.109, -4.517, -4.469], [-3.834, -5.42, -4.467], [-6.386, -5.418, -4.466], [-1.276, -1.809, -4.473], [-3.832, -1.808, -4.47], [-6.387, -6.323, -3.194], [-3.832, -6.323, -3.194], [-3.832, -2.71, -3.194], [-1.278, -2.71, -3.194], [-5.11, -3.613, -3.194], [-2.555, -3.613, -3.194], [-2.555, 0.0, -3.194], [0.0, 0.0, -3.194], [-5.11, -4.517, -1.916], [-2.555, -4.517, -1.916], [-2.555, -0.903, -1.916], [-5.11, -0.903, -1.916], [-3.832, -1.807, -1.916], [-1.278, -1.807, -1.916], [-3.832, -5.42, -1.916], [-6.387, -5.42, -1.916], [-3.832, -2.71, -0.639], [-1.278, -2.71, -0.639], [-3.832, -6.323, -0.639], [-6.387, -6.323, -0.639], [-2.555, 0.0, -0.639], [0.0, 0.0, -0.639], [-2.555, -3.613, -0.639], [-5.11, -3.613, -0.639], [-2.555, -0.903, 0.639], [-5.11, -0.903, 0.639], [-2.555, -4.517, 0.639], [-5.11, -4.517, 0.639], [-3.832, -5.42, 0.639], [-6.387, -5.42, 0.639], [-1.278, -1.807, 0.639], [-3.832, -1.807, 0.639], [-3.832, -6.323, 1.916], [-6.387, -6.323, 1.916], [-1.278, -2.71, 1.916], [-3.832, -2.71, 1.916], [-2.555, -3.613, 1.916], [-5.11, -3.613, 1.916], [0.0, 0.0, 1.916], [-2.555, 0.0, 1.916], [-2.555, -4.517, 3.194], [-5.11, -4.517, 3.194], [-5.11, -0.903, 3.194], [-2.555, -0.903, 3.194], [-1.278, -1.807, 3.194], [-3.832, -1.807, 3.194], [-6.387, -5.42, 3.194], [-3.832, -5.42, 3.194], [-5.108, -7.229, 4.469], [-2.558, -3.614, 4.468], [-2.556, -7.232, 4.474], [-5.109, -3.614, 4.471], [-6.389, -6.33, 4.464], [-1.279, -2.714, 4.466], [-3.83, -6.325, 4.467], [-3.833, -2.709, 4.471], [-6.387, -5.428, 5.743], [-3.832, -5.427, 5.749], [-1.277, -1.813, 5.747], [-2.555, -0.91, 5.745], [-3.833, -1.812, 5.754], [-5.11, -4.525, 5.745], [-2.554, -4.523, 5.739], [-5.111, -0.912, 5.754], [-5.111, -7.226, 7.005], [-2.557, -3.613, 7.001], [-5.111, -3.612, 7.016], [-2.553, -7.226, 7.019], [-6.386, -6.325, 7.02], [-3.832, -6.33, 7.023], [-1.279, -2.712, 7.022], [-3.834, -2.712, 7.029], [-3.841, -5.413, 8.332], [-6.382, -5.412, 8.332], [-1.282, -1.813, 8.348], [-3.831, -1.808, 8.35], [-2.557, -4.534, 8.303], [-5.111, -4.518, 8.316], [-2.554, -0.92, 8.31], [-5.114, -0.92, 8.343], [-5.111, -7.055, 9.33], [-2.556, -3.432, 9.309], [-5.111, -3.456, 9.434], [-2.555, -7.042, 9.397], [-3.839, -6.366, 9.58], [-6.383, -6.364, 9.58], [-1.297, -2.772, 9.604], [-3.816, -2.77, 9.603], [-5.102, -5.723, 11.891], [-2.56, -2.23, 11.994], [-5.11, -0.312, 13.244], [-2.551, -5.112, 13.92], [-5.105, -3.142, 15.033], [-5.108, -7.004, 15.266], [-2.564, -4.993, 16.397], [-2.532, -2.634, 17.157], [-5.104, -0.693, 18.231], [-5.11, -4.505, 18.519], [-2.572, -2.565, 19.6], [-2.54, -0.196, 20.348], [-2.55, -5.412, 21.467]]}}, {"contact_face": "(111)", "contact_strains_percent": [2.2, -2.3], "area_angstrom2": 36.9, "formula": "B60N60Si7Sr9", "electron_barrier_eV": 1.56, "hole_barrier_eV": 4.23, "interface_energy_J_per_m2": 3.24, "rough_electron_barriers_at_the_semiconductors_upper_and_lower_faces_from_the_field_in_its_middle_eV": [1.68, 1.43], "k_mesh": [4, 4, 1], "largest_force_eV_per_angstrom": 0.187, "relaxation_settled": true, "thickest_mixed_layer_angstrom": 0.0, "contact_atoms": 16, "contact_atoms_over_3.6_angstrom_from_the_semiconductors": 12, "structure_from_the_learned_potential": {"lattice_angstrom": [[5.11, 3.613, 0.0], [-5.11, 3.613, 0.0], [0.168, -3.371, 34.378]], "species": ["Si", "Sr", "Sr", "Si", "Sr", "N", "N", "N", "N", "B", "B", "B", "B", "N", "N", "N", "N", "B", "B", "B", "B", "N", "N", "N", "N", "B", "B", "B", "B", "N", "N", "B", "B", "N", "N", "B", "B", "N", "N", "N", "N", "B", "B", "B", "B", "N", "N", "N", "N", "B", "B", "B", "B", "N", "N", "N", "N", "B", "B", "B", "B", "N", "N", "N", "N", "B", "B", "B", "B", "N", "N", "N", "N", "B", "B", "B", "B", "N", "N", "N", "N", "B", "B", "B", "B", "N", "N", "N", "N", "B", "B", "B", "B", "B", "B", "B", "B", "N", "N", "N", "N", "B", "B", "B", "B", "N", "N", "N", "N", "B", "B", "B", "N", "B", "N", "N", "N", "B", "B", "B", "B", "N", "N", "N", "N", "Sr", "Sr", "Si", "Si", "Sr", "Sr", "Si", "Si", "Sr", "Sr", "Si"], "cartesian_positions_angstrom": [[-1.104, 4.25, -14.899], [-4.218, 3.121, -14.674], [1.887, 3.213, -14.089], [-1.103, 1.99, -13.96], [-1.256, 3.874, -11.606], [-2.536, 2.607, -9.633], [-0.003, 2.607, -9.635], [0.001, 6.207, -9.614], [2.56, 2.59, -9.611], [1.282, 5.565, -9.35], [1.282, 1.942, -9.348], [-1.27, 1.924, -9.341], [-1.272, 5.572, -9.308], [1.282, 4.46, -8.345], [-3.832, 4.452, -8.344], [3.836, 4.452, -8.34], [-1.271, 4.451, -8.328], [2.554, 3.582, -8.314], [5.115, 3.579, -8.313], [0.007, 3.578, -8.297], [-2.55, 3.582, -8.298], [2.557, 2.693, -7.031], [0.002, 6.299, -7.033], [0.006, 2.692, -7.027], [-2.555, 2.689, -7.034], [1.281, 5.406, -6.982], [1.282, 1.795, -6.986], [-1.274, 1.797, -6.979], [-1.277, 5.411, -6.97], [1.278, 4.502, -5.746], [-1.275, 0.887, -5.746], [2.555, 3.605, -5.731], [0.005, -0.013, -5.734], [1.28, 0.89, -5.748], [-1.277, 4.498, -5.743], [-2.553, 3.602, -5.735], [0.003, 3.606, -5.732], [-2.556, 2.705, -4.475], [0.0, 6.315, -4.472], [2.557, 2.702, -4.473], [0.002, 2.707, -4.475], [-1.275, 1.808, -4.457], [1.279, 5.417, -4.457], [-1.276, 5.416, -4.457], [1.278, 1.807, -4.456], [1.278, 4.517, -3.194], [-1.278, 4.517, -3.194], [-1.278, 0.903, -3.194], [1.278, 0.903, -3.194], [-2.555, 3.613, -3.194], [0.0, 0.0, -3.194], [0.0, 3.613, -3.194], [2.555, 3.613, -3.194], [-2.555, 2.71, -1.916], [-0.0, 6.323, -1.916], [-0.0, 2.71, -1.916], [2.555, 2.71, -1.916], [-1.278, 5.42, -1.916], [1.278, 1.807, -1.916], [1.278, 5.42, -1.916], [-1.278, 1.807, -1.916], [-1.278, 4.517, -0.639], [1.278, 0.903, -0.639], [1.278, 4.517, -0.639], [-1.278, 0.903, -0.639], [-5.11, 3.613, -0.639], [2.555, 3.613, -0.639], [-2.555, 3.613, -0.639], [-0.0, 3.613, -0.639], [-0.0, 6.323, 0.639], [2.555, 2.71, 0.639], [-2.555, 2.71, 0.639], [-0.0, 2.71, 0.639], [1.278, 1.807, 0.639], [-1.278, 1.807, 0.639], [-1.278, 5.42, 0.639], [1.278, 5.42, 0.639], [1.278, 0.903, 1.916], [-1.278, 0.903, 1.916], [-1.278, 4.517, 1.916], [1.278, 4.517, 1.916], [2.555, 3.613, 1.916], [0.0, 3.613, 1.916], [-5.11, 3.613, 1.916], [-2.555, 3.613, 1.916], [2.555, 2.71, 3.194], [-0.0, 2.71, 3.194], [-0.0, 6.323, 3.194], [-2.555, 2.71, 3.194], [-1.278, 1.807, 3.194], [1.278, 5.42, 3.194], [1.278, 1.807, 3.194], [-1.278, 5.42, 3.194], [-2.557, 3.612, 4.455], [-0.004, 3.606, 4.459], [2.554, 3.606, 4.46], [-0.002, -0.006, 4.461], [1.273, 0.894, 4.476], [-1.28, 0.891, 4.48], [1.275, 4.503, 4.475], [-1.279, 4.508, 4.48], [1.277, 5.41, 5.703], [1.271, 1.803, 5.706], [-1.281, 1.799, 5.718], [-1.286, 5.414, 5.716], [-0.008, 2.69, 5.752], [-2.558, 2.692, 5.748], [-0.004, 6.3, 5.757], [2.549, 2.694, 5.764], [-0.004, 3.582, 7.034], [-2.561, 3.597, 7.023], [-0.002, -0.021, 7.032], [1.276, 4.457, 7.054], [2.558, 3.591, 7.042], [-3.84, 4.472, 7.054], [-1.279, 4.464, 7.063], [3.833, 4.469, 7.089], [1.277, 5.552, 8.03], [1.27, 1.955, 8.06], [-1.28, 5.553, 8.075], [-1.28, 1.962, 8.103], [0.006, 2.624, 8.329], [-2.577, 2.625, 8.33], [0.008, 6.204, 8.35], [2.553, 2.601, 8.373], [-3.839, 3.014, 10.709], [1.971, 3.014, 11.052], [-1.034, 1.57, 11.704], [2.359, 5.184, 13.426], [-0.701, 4.109, 13.612], [0.329, 0.575, 14.336], [2.351, 3.054, 14.58], [0.698, 3.083, 16.43], [-2.368, 1.934, 16.665], [-1.35, 5.638, 17.303], [0.676, 0.908, 17.583]]}, "structure_relaxed_in_r2scan": {"lattice_angstrom": [[5.11, 3.613, 0.0], [-5.11, 3.613, 0.0], [0.186, -3.376, 34.145]], "species": ["Si", "Sr", "Sr", "Si", "Sr", "N", "N", "N", "N", "B", "B", "B", "B", "N", "N", "N", "N", "B", "B", "B", "B", "N", "N", "N", "N", "B", "B", "B", "B", "N", "N", "B", "B", "N", "N", "B", "B", "N", "N", "N", "N", "B", "B", "B", "B", "N", "N", "N", "N", "B", "B", "B", "B", "N", "N", "N", "N", "B", "B", "B", "B", "N", "N", "N", "N", "B", "B", "B", "B", "N", "N", "N", "N", "B", "B", "B", "B", "N", "N", "N", "N", "B", "B", "B", "B", "N", "N", "N", "N", "B", "B", "B", "B", "B", "B", "B", "B", "N", "N", "N", "N", "B", "B", "B", "B", "N", "N", "N", "N", "B", "B", "B", "N", "B", "N", "N", "N", "B", "B", "B", "B", "N", "N", "N", "N", "Sr", "Sr", "Si", "Si", "Sr", "Sr", "Si", "Si", "Sr", "Sr", "Si"], "cartesian_positions_angstrom": [[-1.081, 4.437, -14.913], [-4.186, 3.315, -14.713], [1.941, 3.4, -14.069], [-1.06, 2.163, -14.001], [-1.237, 3.951, -11.611], [-2.536, 2.67, -9.593], [-0.019, 2.67, -9.591], [0.004, 6.255, -9.598], [2.546, 2.643, -9.6], [1.278, 5.602, -9.386], [1.274, 1.987, -9.383], [-1.279, 1.982, -9.326], [-1.278, 5.61, -9.346], [1.28, 4.506, -8.327], [-3.838, 4.504, -8.33], [3.831, 4.494, -8.324], [-1.279, 4.507, -8.296], [2.549, 3.608, -8.357], [5.111, 3.606, -8.359], [-0.004, 3.624, -8.33], [-2.553, 3.623, -8.331], [2.553, 2.71, -7.023], [0.005, 6.322, -7.024], [0.002, 2.71, -7.021], [-2.556, 2.71, -7.021], [1.279, 5.422, -7.014], [1.278, 1.809, -7.015], [-1.277, 1.81, -7.006], [-1.276, 5.426, -7.006], [1.278, 4.513, -5.746], [-1.273, 0.9, -5.748], [2.556, 3.613, -5.752], [0.006, -0.003, -5.752], [1.281, 0.903, -5.747], [-1.277, 4.516, -5.74], [-2.554, 3.612, -5.746], [-0.0, 3.612, -5.746], [-2.554, 2.708, -4.469], [0.001, 6.324, -4.47], [2.556, 2.711, -4.472], [0.001, 2.709, -4.47], [-1.276, 1.805, -4.468], [1.278, 5.42, -4.469], [-1.277, 5.421, -4.466], [1.279, 1.808, -4.468], [1.278, 4.517, -3.194], [-1.278, 4.517, -3.194], [-1.278, 0.903, -3.194], [1.278, 0.903, -3.194], [-2.555, 3.613, -3.194], [0.0, 0.0, -3.194], [0.0, 3.613, -3.194], [2.555, 3.613, -3.194], [-2.555, 2.71, -1.916], [0.0, 6.323, -1.916], [0.0, 2.71, -1.916], [2.555, 2.71, -1.916], [-1.278, 5.42, -1.916], [1.278, 1.807, -1.916], [1.278, 5.42, -1.916], [-1.278, 1.807, -1.916], [-1.278, 4.517, -0.639], [1.278, 0.903, -0.639], [1.278, 4.517, -0.639], [-1.278, 0.903, -0.639], [-5.11, 3.613, -0.639], [2.555, 3.613, -0.639], [-2.555, 3.613, -0.639], [0.0, 3.613, -0.639], [0.0, 6.323, 0.639], [2.555, 2.71, 0.639], [-2.555, 2.71, 0.639], [0.0, 2.71, 0.639], [1.278, 1.807, 0.639], [-1.278, 1.807, 0.639], [-1.278, 5.42, 0.639], [1.278, 5.42, 0.639], [1.278, 0.903, 1.916], [-1.278, 0.903, 1.916], [-1.278, 4.517, 1.916], [1.278, 4.517, 1.916], [2.555, 3.613, 1.916], [0.0, 3.613, 1.916], [-5.11, 3.613, 1.916], [-2.555, 3.613, 1.916], [2.555, 2.71, 3.194], [0.0, 2.71, 3.194], [0.0, 6.323, 3.194], [-2.555, 2.71, 3.194], [-1.278, 1.807, 3.194], [1.278, 5.42, 3.194], [1.278, 1.807, 3.194], [-1.278, 5.42, 3.194], [-2.554, 3.607, 4.475], [-0.0, 3.608, 4.476], [2.556, 3.612, 4.475], [-0.003, 0.001, 4.474], [1.279, 0.899, 4.466], [-1.279, 0.903, 4.478], [1.276, 4.513, 4.465], [-1.278, 4.511, 4.468], [1.28, 5.421, 5.73], [1.275, 1.807, 5.729], [-1.275, 1.81, 5.76], [-1.273, 5.42, 5.732], [0.002, 2.71, 5.752], [-2.553, 2.708, 5.747], [-0.001, 6.325, 5.746], [2.559, 2.707, 5.747], [0.009, 3.613, 7.075], [-2.555, 3.611, 7.063], [-0.011, 0.012, 7.07], [1.288, 4.495, 7.022], [2.57, 3.626, 7.065], [-3.835, 4.5, 7.038], [-1.273, 4.499, 7.044], [3.833, 4.518, 7.082], [1.278, 5.563, 8.082], [1.268, 1.982, 8.065], [-1.272, 5.59, 8.085], [-1.279, 1.969, 8.256], [0.023, 2.68, 8.317], [-2.574, 2.689, 8.296], [-0.001, 6.255, 8.307], [2.556, 2.642, 8.311], [-3.742, 3.259, 10.558], [1.818, 3.312, 10.744], [-1.029, 1.761, 11.416], [2.398, 5.342, 13.19], [-0.715, 4.299, 13.385], [0.343, 0.733, 14.089], [2.346, 3.187, 14.315], [0.706, 3.26, 16.183], [-2.334, 2.078, 16.423], [-1.324, 5.802, 17.064], [0.701, 1.078, 17.336]]}}], "notes_on_the_results": {"notes": ["the search could add or remove atoms at the chemical potentials given, as if from a reservoir, and the interface energy includes what that gained; had the two crystals been their only source, with pure elements left over, the same cells would give 3.28 J/m², or less if those elements reacted in turn"]}, "run_times": ["structure search with the learned potential PET-MAD, 3 runs (131 to 146 atoms): 630 to 714 s each on 16 vCPUs (AMD EPYC, Intel Xeon).", "r²SCAN relaxation in our DFT code (146 atoms): 329 s on 16 vCPUs (Intel Xeon).", "r²SCAN single point in our DFT code (146 atoms): 381 s on 16 vCPUs (Intel Xeon).", "structure search with the learned potential PET-MAD (136 atoms): 762 s on 16 vCPUs (Intel Xeon).", "r²SCAN relaxation of a contact's cell in our DFT code (136 atoms): 118 s on 16 vCPUs (AMD EPYC).", "r²SCAN single point of a contact's cell in our DFT code (136 atoms): 53 s on 16 vCPUs (Intel Xeon).", "r²SCAN single point of the bulk semiconductor in our DFT code (2 atoms): 2 s on 16 vCPUs (AMD EPYC).", "r²SCAN single points of the bulk references in our DFT code, 4 runs (1 to 12 atoms): 3 to 5 s each on 8 vCPUs (AMD EPYC).", "r²SCAN single points of the bulk references in our DFT code, 2 runs (2 atoms): 4 to 7 s each on 16 vCPUs (AMD EPYC)."]}